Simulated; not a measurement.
{"formula": "Zn2SiS4", "space_group": "I-42m", "property": "Raman spectrum", "method": {"name": "harmonic modes at Γ, from force constants, Born charges and Raman tensors by perturbation theory in r²SCAN, with Placzek's formula for a powder's areas at 532 nm and 300 K, off resonance", "program": "The DFT code, with our own scripts for the modes, their symmetries and their areas", "known_error": "In our tests on 40 insulators, half of 110 measured Raman lines were met within 1.4%, and nine in ten within 7%; the line of largest area was the one that is measured strongest in 8 of 10 crystals (whose spectra we took from memory), and no efficiency was set against a measured one."}, "notes": ["Strongest means of largest area. Widths aren't calculated, and a narrow line may stand taller.", "Only a few kinds of bond are examined in naming a mode's motion, so it may also stretch others.", "Stability away from Γ wasn't calculated.", "The remaining notes are on the crystal's structure and ground state.", "The gap in r²SCAN is typically 20 to 30% too narrow, by our tests."], "values": {"lines_allowed_by_symmetry": 12, "strongest_line_cm-1": 227, "strongest_line_percent_of_area": 50, "strongest_line_efficiency_1e-9_per_cm_per_sr": 370, "total_efficiency_1e-9_per_cm_per_sr": 750, "lines": [{"frequency_cm-1": 102, "symmetry": "B1", "area_percent_of_strongest": 2, "kinetic_energy_and_motion": "Zn 91%"}, {"frequency_cm-1": 107, "symmetry": "E", "area_percent_of_strongest": 38, "kinetic_energy_and_motion": "S 51%, Zn 48%"}, {"frequency_cm-1": 146, "symmetry": "E", "area_percent_of_strongest": "<1", "kinetic_energy_and_motion": "Zn 62%, S 23%, Si 15%"}, {"frequency_cm-1": 224, "symmetry": "B2", "area_percent_of_strongest": 5, "kinetic_energy_and_motion": "S 66%, Zn 33%"}, {"frequency_cm-1": 227, "symmetry": "A1", "area_percent_of_strongest": 100, "kinetic_energy_and_motion": "S 100%"}, {"frequency_cm-1": 252, "symmetry": "B2", "area_percent_of_strongest": 4, "kinetic_energy_and_motion": "S 50%, Si 29%, Zn 22%"}, {"frequency_cm-1": 256, "symmetry": "E", "area_percent_of_strongest": 6, "kinetic_energy_and_motion": "S 64%, Zn 32%"}, {"frequency_cm-1": 329, "symmetry": "E", "area_percent_of_strongest": 2, "kinetic_energy_and_motion": "S 82%"}, {"frequency_cm-1": 352, "symmetry": "B1", "area_percent_of_strongest": 13, "kinetic_energy_and_motion": "S 91%"}, {"frequency_cm-1": 401, "symmetry": "A1", "area_percent_of_strongest": 29, "kinetic_energy_and_motion": "S 100%"}, {"frequency_cm-1": 479, "symmetry": "B2", "area_percent_of_strongest": "<1", "kinetic_energy_and_motion": "Si 60%, S 40%; stretches Si–S"}, {"frequency_cm-1": 527, "symmetry": "E", "area_percent_of_strongest": "<1", "kinetic_energy_and_motion": "Si 63%, S 37%; stretches Si–S"}], "optical_modes_by_where_symmetry_allows_them": {"Raman": "2A1 + 2B1", "Raman and infrared": "3B2 + 5E", "neither Raman nor infrared": "A2"}, "mean_electronic_permittivity": 5.12}, "structure": {"cell": {"a": 5.47, "c": 9.676}, "sites": [["Zn", "4d", 0, 0.5, 0.25], ["Si", "2a", 0, 0, 0], ["S", "8i", 0.2352, 0.2352, 0.1146]], "relaxed_in": "r²SCAN", "starting_structure": "a calculated one, made by putting other elements into a structure from the Materials Project or the Crystallography Open Database and relaxing it with the learned potential PET-OMat"}, "ground_state": {"method": "r²SCAN", "program": "dft", "energy_above_hull_meV_per_atom": 5, "magnetic_order": "none"}, "notes_on_the_results": {"notes": ["In the vibration at 227 cm⁻¹, with the largest move of an atom taken as 0.1 Å, the first-order changes of length include +0.02 Å for Si–S (2.13 Å long) and +0.04 Å for Zn–S (2.34 Å long).", "Polar modes are given at their transverse frequencies, with only the Raman area that is scattered within about 15 cm⁻¹ of those. Their longitudinal and oblique waves scatter at other frequencies, up to 557 cm⁻¹, and are left out of the lines, the total and the shares."]}, "run_times": {"this_property": ["r²SCAN DFPT Γ-point phonons, permittivity and Born charges with their ground state (7 atoms, 75 k-points, further k-points of its own for the field's response): 72 s on 4 vCPUs (Intel Xeon Platinum 8259CL).", "r²SCAN DFPT Raman tensors and χ⁽²⁾ with their ground state (7 atoms, 3×3×3 k-mesh, 6×6×6 k-mesh for the density and further k-points of its own for the field's response): 47 s on 16 vCPUs (AMD EPYC).", "Together these used 17 vCPU-minutes."]}}